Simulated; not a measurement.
{"formula": "BeTe", "space_group": "F-43m", "property": "an insulator's gap by self-consistent GW, the same whatever the starting functional", "method": {"name": "QSGW, starting from the crystal as relaxed in r²SCAN", "program": "VASP 6.6.1; our DFT code", "as_run": ["QSGW, by VASP on top of our DFT code's G₀W₀, on the structure that r²SCAN relaxed in our DFT code, without spin–orbit coupling or phonons. Starting from HSE06, the levels and orbitals are iterated in both G and the screening."], "by_quantity": ["band gap, least direct gap: QSGW"], "in_general": "Quasiparticle self-consistent GW iterates the levels and orbitals until they reproduce themselves, so it doesn't depend on the starting functional. Its screening lacks the attraction between electrons and holes and is too weak, so its gaps were 0.55 eV wider than measured ones on average over 154 crystals (Großmann and colleagues, 2025). Spin–orbit coupling and phonons, which both narrow gaps, are left out. Our DFT code calculates the first step and VASP the further cycles. Our own scripts extrapolate the first step in plane waves and k-points, add the cycles' change, corrected for their coarse mesh, and interpolate onto denser bands."}, "notes": ["QSGW, by VASP on top of our DFT code's G₀W₀, on the structure that r²SCAN relaxed in our DFT code, without spin–orbit coupling or phonons. Starting from HSE06, the levels and orbitals are iterated in both G and the screening.", "Spin–orbit coupling on Te can narrow the gap by tenths of an eV or more where its p or d states form a band edge, above all a degenerate one."], "structure": {"cell": {"a": 5.658}, "sites": [["Be", "4a", 0, 0, 0], ["Te", "4c", 0.25, 0.25, 0.25]], "relaxed_in": "r²SCAN", "starting_structure": "a calculated one from the Materials Project"}, "values": {"band_gap_by_QSGW_in_eV": 3.57, "least_direct_gap_by_QSGW_in_eV": 5.45}, "notes_on_the_results": {"notes": ["Band gap by QSGW: 3.57 eV, indirect, from Γ to X. The least direct gap is 5.45 eV, at Γ.", "Between the two edge states HSE06 gives a gap of 2.69 eV, one step of GW from it gives 3.34 and QSGW gives 3.57."], "on_the_method": {"caveats": ["The numerical error is about ±0.09 eV, its largest part from the first step's extrapolations."], "uncertainty_of_the_calculation": {"band gap": "0.09 eV"}}}, "run_times": {"this_calculation": ["Our DFT code, G₀W₀@HSE06 quasiparticle energies with their ground state, 2 runs (2 atoms, 112 bands, 100 eV screening cutoff): 22 s (4×4×4 k-mesh) and 2.3 min (128 k-points) on 4 vCPUs (Intel Xeon).", "Our DFT code, G₀W₀@r²SCAN quasiparticle energies with their ground state, 4 runs (2 atoms, 2×2×2 k-mesh): from 2 s (112 bands, 100 eV screening cutoff) to 4.5 min (1,521 bands, 600 eV screening cutoff) on 4 vCPUs (Intel Xeon), summing to 5.7 min.", "Our DFT code, r²SCAN single point with band energies (2 atoms, 6×6×6 k-mesh, bands at 9 k-points): 1 s on 4 vCPUs (Intel Xeon)."]}}